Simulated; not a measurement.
{"material": "amorphous SiO₂/largely crystalline HfO₂ with an oxide layer of 75% Ac and 25% Lu", "family": "dipole layers between amorphous silica and largely crystalline hafnia", "design": {"dopant": "Ac", "codopant": "Lu", "share": 25}, "added_cations_1e14_per_cm2": {"Ac": 5.44, "Lu": 1.81}, "method": "Learned potentials made this structure. NEP89 quenched the two films, and PET-MAD relaxed them, and then, with every mass set to 25 u, melted the middle of the stack at 5000 K, held it at 3200 K for 4.5 ps, cooled it to 1400 K in 9 ps and then to 100 K, and relaxed it. r²SCAN at 500 eV (PAW, Γ point, dipole correction) then relaxed it for up to 12 steps, towards 0.12 eV/Å. Atoms tagged 0 stayed where the potentials put them, and those tagged 2 moved as one body. The undoped stacks' and crystalline oxides' values were calculated beforehand in the DFT code, with the same PAW files. A threshold shift is the vacuum step of a blank, which is the same stack with a layer of HfO₂, less this stack's.", "check_against_measurements": "This method missed its check: for six elements, differences between mean shifts were 0.32 V off, where 0.25 was allowed and predicting no change gives 0.44. That supports a large change's direction, and not its size. The other quantities are unchecked. No measured shift was compared for Ac. No measured shift was compared for Lu.", "limits": "There is no silicon channel, gate metal or fixed charge, and the layer was put at the interface by hand. The potentials have no explicit long-range electrostatics. PET-MAD's energies favour large dipoles more than r²SCAN's do, so it probably exaggerates differences between layers. The slab's free faces can set its gap. The melt's height is fixed by an assumed volume for each oxide, which the added thickness mostly repeats.", "note": "This is one small glass. Its step scatters from glass to glass by 0.6 to 1.2 V, depending on the layer, so only the mean of many is a prediction. A state's shares are as the DFT code divides it among the atoms, and another division would give other shares.", "zero_of_the_shifts": "The blank only adds HfO₂ to HfO₂, which should shift nothing, yet its vacuum step lies 0.26 ± 0.05 V from that of the stack with no layer, for an unknown cause. So the zero of these shifts is unsure by about that much, and those from the blank were mostly more negative than the measured ones.", "threshold_shift_of_all_cells_V": {"mean": -0.499, "standard_error": 0.071, "cells": 128, "mean_from_the_stack_with_no_layer": -0.234}, "r2SCAN": {"vacuum_step_hafnia_less_silica_eV": -1.394, "slab_gap_eV": 3.616, "highest_filled_state_shares": {"Si": 0.05, "O": 0.95, "Hf": 0.0, "Ac": 0.01, "Lu": 0.0}, "lowest_empty_state_shares": {"Si": 0.0, "O": 0.43, "Hf": 0.56, "Ac": 0.01, "Lu": 0.0}, "threshold_shift_V": -0.114, "largest_force_left_eV_per_angstrom": 0.099, "dopants": {"Ac": {"effective_coordination_number": 5.5, "oxygen_bond_angstrom": 2.506, "share_of_its_oxygens_on_Si": 0.25, "share_of_its_oxygens_on_Hf": 0.71}, "Lu": {"effective_coordination_number": 5.1, "oxygen_bond_angstrom": 2.215, "share_of_its_oxygens_on_Si": 0.33, "share_of_its_oxygens_on_Hf": 0.78}}, "Si_O_Si_bridges": 44, "oxygens_on_one_Si": 8, "O_O_bonds": 0}, "structure_from_the_learned_potentials": {"cell_angstrom": [10.5, 10.5, 30.0], "elements": "Si O O O O O O Si O Si O O Si O Si Si O O O O O O O Si O Si Si Si O Si O O Si O Si O O O Si Si O O O O O O Si Si O O O O O O Si Si O O O O O Si Si O O O O Si O Si O Si O Hf Hf O Hf Hf Hf O O Hf Hf O O Hf Hf O Hf O O O O O O O Hf O Hf Hf O O O Hf O O O O O O Hf O O Hf O O O Hf O O O Hf O O O Hf O Hf O O O O O O O Hf Hf O Hf Hf O O O O Ac O O O O Ac O O O O O Ac O Ac Ac O Ac Lu Lu O", "tags": "00010101010100010110011010101001110000010110100111100011001011001011111012222121222122121121212221111221221122111111122222211221112121211221211111111111111111111111", "positions_angstrom": [[4.192, 7.309, 6.43], [10.113, 2.678, 7.106], [5.676, 0.878, 5.308], [4.327, 3.317, 13.284], [7.445, 2.252, 6.814], [6.412, 9.715, 12.36], [2.158, 2.069, 6.585], [5.518, 8.433, 11.94], [2.629, 6.923, 6.203], [1.565, 5.956, 12.482], [1.363, 6.406, 8.531], [2.713, 6.132, 13.574], [7.486, 5.762, 8.765], [6.693, 7.176, 8.652], [5.198, 10.013, 6.128], [8.352, 1.559, 10.655], [8.448, 8.192, 6.564], [7.604, 5.453, 10.35], [0.152, 8.945, 10.15], [10.499, 6.681, 6.163], [5.989, 3.708, 5.441], [3.19, 2.829, 10.868], [2.517, 7.926, 10.27], [3.377, 1.341, 7.381], [0.116, 0.151, 13.38], [1.363, 6.176, 6.903], [1.216, 0.703, 12.319], [5.959, 2.256, 6.191], [8.544, 7.899, 11.056], [1.162, 3.162, 7.267], [6.44, 9.789, 7.149], [8.479, 5.805, 12.746], [2.553, 6.397, 9.738], [8.814, 2.535, 11.819], [8.837, 1.728, 7.411], [5.156, 6.067, 6.071], [8.263, 9.516, 8.967], [6.666, 4.734, 7.811], [5.213, 7.354, 9.268], [9.582, 5.151, 13.774], [4.788, 8.552, 5.524], [6.696, 1.392, 10.783], [4.207, 6.087, 9.77], [4.737, 2.256, 7.291], [4.461, 0.934, 12.197], [1.644, 3.34, 8.822], [6.424, 5.077, 6.217], [6.077, 0.801, 12.139], [6.562, 1.578, 13.494], [0.445, 4.877, 12.959], [0.85, 7.512, 12.354], [8.926, 6.031, 8.081], [8.643, 1.626, 9.019], [3.774, 10.405, 6.797], [3.563, 2.302, 12.345], [9.074, 9.239, 10.304], [4.245, 7.67, 8.028], [7.83, 5.786, 5.716], [5.304, 8.53, 10.344], [1.404, 4.589, 6.58], [8.892, 0.067, 11.17], [1.368, 8.583, 11.143], [8.938, 6.659, 6.571], [8.978, 0.225, 6.799], [1.991, 9.851, 11.876], [2.813, 1.052, 8.878], [1.95, 5.517, 10.975], [2.108, 2.158, 9.863], [0.985, 1.471, 10.853], [7.807, 6.578, 11.515], [6.356, 6.994, 12.135], [8.029, 9.513, 7.357], [7.323, 5.984, 16.08], [9.577, 1.549, 24.265], [4.33, 9.382, 23.164], [0.831, 7.944, 24.688], [6.078, 1.547, 24.265], [5.121, 5.709, 16.825], [9.577, 6.798, 24.264], [4.288, 4.063, 21.04], [2.579, 8.266, 22.871], [7.827, 9.385, 23.167], [2.579, 6.795, 24.261], [8.373, 8.89, 14.832], [0.825, 5.503, 24.63], [0.828, 4.132, 23.162], [9.132, 1.201, 20.748], [7.823, 5.505, 24.637], [2.609, 2.977, 20.397], [5.15, 9.349, 15.404], [7.829, 2.698, 24.691], [1.822, 0.093, 18.173], [6.079, 3.018, 22.876], [3.034, 8.531, 19.089], [7.83, 7.947, 24.692], [4.328, 7.944, 24.69], [7.827, 4.135, 23.165], [4.37, 9.465, 21.042], [0.555, 1.696, 18.286], [5.91, 5.342, 20.447], [7.816, 4.505, 20.968], [2.578, 3.015, 22.87], [4.326, 2.694, 24.69], [6.75, 8.174, 15.821], [7.824, 0.256, 24.64], [9.566, 0.296, 22.68], [7.3, 1.895, 20.15], [9.89, 1.99, 16.729], [0.831, 2.694, 24.689], [2.574, 0.291, 22.679], [9.158, 6.456, 16.793], [9.639, 0.274, 19.146], [1.008, 4.31, 21.018], [3.619, 7.649, 14.555], [6.773, 7.194, 20.123], [3.948, 1.401, 20.237], [5.887, 4.76, 18.514], [0.829, 9.382, 23.163], [9.577, 8.27, 22.876], [6.074, 0.295, 22.68], [0.825, 0.253, 24.632], [4.328, 4.133, 23.163], [2.575, 5.541, 22.678], [9.683, 2.833, 19.538], [5.579, 7.593, 17.537], [6.079, 6.796, 24.264], [6.072, 5.544, 22.678], [5.84, 0.596, 20.587], [1.21, 1.437, 20.503], [1.024, 9.17, 21.02], [4.329, 0.253, 24.635], [0.171, 7.874, 16.79], [6.079, 8.269, 22.876], [10.318, 6.63, 19.896], [9.566, 5.545, 22.679], [5.151, 8.213, 19.366], [9.647, 4.793, 20.206], [9.578, 3.02, 22.876], [2.578, 1.546, 24.262], [2.489, 10.29, 20.192], [4.328, 5.502, 24.634], [7.819, 10.029, 21.106], [8.788, 3.948, 14.466], [8.122, 8.045, 17.393], [7.688, 2.967, 17.818], [2.223, 1.721, 13.12], [2.023, 3.102, 18.548], [4.202, 8.336, 12.788], [2.089, 8.88, 15.059], [8.842, 8.484, 19.578], [4.306, 6.52, 20.144], [3.328, 6.727, 16.495], [9.935, 6.329, 14.842], [9.144, 5.036, 18.188], [6.99, 1.504, 16.146], [4.934, 1.246, 15.324], [5.423, 6.703, 14.881], [8.858, 1.507, 14.374], [6.246, 4.591, 13.817], [5.308, 3.931, 15.871], [2.039, 6.847, 20.686], [2.077, 8.554, 17.161], [10.47, 8.507, 14.514], [6.023, 10.019, 18.983]]}, "structure_after_r2SCAN": {"cell_angstrom": [10.5, 10.5, 30.0], "elements": "Si O O O O O O Si O Si O O Si O Si Si O O O O O O O Si O Si Si Si O Si O O Si O Si O O O Si Si O O O O O O Si Si O O O O O O Si Si O O O O O Si Si O O O O Si O Si O Si O Hf Hf O Hf Hf Hf O O Hf Hf O O Hf Hf O Hf O O O O O O O Hf O Hf Hf O O O Hf O O O O O O Hf O O Hf O O O Hf O O O Hf O O O Hf O Hf O O O O O O O Hf Hf O Hf Hf O O O O Ac O O O O Ac O O O O O Ac O Ac Ac O Ac Lu Lu O", "tags": "00010101010100010110011010101001110000010110100111100011001011001011111012222121222122121121212221111221221122111111122222211221112121211221211111111111111111111111", "positions_angstrom": [[4.192, 7.309, 6.43], [10.113, 2.678, 7.106], [5.676, 0.878, 5.308], [4.382, 3.366, 13.295], [7.445, 2.252, 6.814], [6.432, 9.762, 12.278], [2.158, 2.069, 6.585], [5.522, 8.509, 11.851], [2.629, 6.923, 6.203], [1.564, 6.122, 12.535], [1.363, 6.406, 8.531], [2.67, 6.385, 13.647], [7.486, 5.762, 8.765], [6.693, 7.176, 8.652], [5.198, 10.013, 6.128], [8.372, 1.617, 10.658], [8.448, 8.192, 6.564], [7.644, 5.487, 10.35], [0.193, 9.084, 10.091], [10.499, 6.681, 6.163], [5.989, 3.708, 5.441], [3.236, 2.891, 10.838], [2.518, 7.997, 10.209], [3.377, 1.341, 7.381], [0.152, 0.276, 13.343], [1.363, 6.176, 6.903], [1.264, 0.8, 12.3], [5.959, 2.256, 6.191], [8.629, 7.945, 11.014], [1.162, 3.162, 7.267], [6.44, 9.789, 7.149], [8.496, 5.962, 12.755], [2.548, 6.445, 9.76], [8.869, 2.611, 11.783], [8.837, 1.728, 7.411], [5.156, 6.067, 6.071], [8.263, 9.516, 8.967], [6.666, 4.734, 7.811], [5.213, 7.354, 9.268], [9.586, 5.359, 13.83], [4.788, 8.552, 5.524], [6.72, 1.466, 10.767], [4.206, 6.114, 9.8], [4.737, 2.256, 7.291], [4.492, 1.007, 12.148], [1.644, 3.34, 8.822], [6.424, 5.077, 6.217], [6.106, 0.855, 12.122], [6.606, 1.605, 13.467], [0.444, 5.041, 13.019], [0.841, 7.662, 12.303], [8.926, 6.031, 8.081], [8.643, 1.626, 9.019], [3.774, 10.405, 6.797], [3.614, 2.376, 12.324], [9.11, 9.313, 10.291], [4.245, 7.67, 8.028], [7.83, 5.786, 5.716], [5.304, 8.601, 10.257], [1.404, 4.589, 6.58], [8.895, 0.12, 11.172], [1.399, 8.698, 11.089], [8.938, 6.659, 6.571], [8.978, 0.225, 6.799], [2.037, 9.954, 11.83], [2.813, 1.052, 8.878], [1.972, 5.623, 11.042], [2.144, 2.188, 9.862], [1.003, 1.552, 10.842], [7.85, 6.658, 11.475], [6.372, 7.075, 12.038], [8.029, 9.513, 7.357], [7.402, 6.392, 15.997], [9.678, 2.128, 24.177], [4.43, 9.961, 23.076], [0.931, 8.522, 24.6], [6.179, 2.126, 24.178], [5.098, 6.091, 16.804], [9.678, 7.377, 24.176], [4.387, 4.613, 20.969], [2.68, 8.844, 22.784], [7.928, 9.964, 23.079], [2.679, 7.374, 24.173], [8.435, 9.154, 14.73], [0.926, 6.081, 24.543], [0.929, 4.71, 23.074], [9.186, 1.774, 20.652], [7.924, 6.084, 24.549], [2.725, 3.52, 20.303], [5.112, 9.576, 15.252], [7.93, 3.276, 24.603], [1.917, 0.62, 18.056], [6.179, 3.596, 22.788], [3.156, 9.08, 18.964], [7.93, 8.525, 24.604], [4.428, 8.522, 24.602], [7.928, 4.714, 23.077], [4.474, 10.003, 20.951], [0.654, 2.237, 18.207], [6.024, 5.877, 20.362], [7.921, 5.044, 20.905], [2.679, 3.594, 22.782], [4.427, 3.273, 24.602], [6.796, 8.476, 15.714], [7.924, 0.834, 24.552], [9.667, 0.875, 22.592], [7.358, 2.438, 20.022], [9.999, 2.459, 16.664], [0.931, 3.272, 24.601], [2.674, 0.87, 22.591], [9.209, 6.907, 16.736], [9.758, 0.828, 19.097], [1.102, 4.852, 20.93], [3.646, 7.977, 14.526], [6.868, 7.721, 20.03], [4.065, 1.934, 20.089], [5.979, 5.234, 18.47], [0.93, 9.96, 23.075], [9.678, 8.848, 22.788], [6.174, 0.873, 22.592], [0.926, 0.831, 24.544], [4.429, 4.711, 23.075], [2.676, 6.12, 22.59], [9.785, 3.363, 19.459], [5.621, 7.982, 17.436], [6.179, 7.374, 24.176], [6.173, 6.123, 22.59], [5.945, 1.1, 20.471], [1.361, 1.986, 20.402], [1.149, 9.728, 20.929], [4.429, 0.831, 24.547], [0.206, 8.345, 16.686], [6.18, 8.847, 22.788], [10.398, 7.156, 19.762], [9.667, 6.124, 22.591], [5.245, 8.71, 19.232], [9.74, 5.317, 20.1], [9.679, 3.598, 22.788], [2.679, 2.125, 24.175], [2.604, 10.834, 20.071], [4.429, 6.08, 24.546], [7.906, 10.59, 21.026], [8.736, 4.2, 14.535], [8.135, 8.482, 17.309], [7.742, 3.477, 17.622], [2.272, 1.814, 13.093], [2.13, 3.667, 18.466], [4.19, 8.397, 12.664], [2.136, 9.253, 14.963], [8.933, 9.043, 19.454], [4.408, 7.044, 20.045], [3.314, 7.137, 16.494], [9.988, 6.588, 14.82], [9.23, 5.504, 18.105], [7.058, 1.795, 16.111], [4.966, 1.55, 15.313], [5.405, 6.953, 14.856], [8.892, 1.71, 14.35], [6.224, 4.86, 13.794], [5.388, 4.276, 15.926], [2.137, 7.389, 20.581], [2.11, 9.036, 17.066], [10.528, 8.764, 14.411], [6.15, 10.497, 18.889]]}, "run_times": ["melt and quench of 2 cells with the learned potential PET-MAD, 64 runs (164 atoms): 3,224 to 7,169 s each on 4 vCPUs (AMD EPYC, Intel Xeon).", "r²SCAN relaxation, 128 runs (164 atoms): 343 to 2,541 s each on 16 vCPUs (AMD EPYC, Intel Xeon).", "HSE06 single point, 4 runs (164 atoms): 760 to 2,092 s each on 16 vCPUs (AMD EPYC, Intel Xeon)."]}